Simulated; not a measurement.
{"formula": "C12H10N2S6", "space_group": "P-1", "property": "Bader charges", "method": {"name": "r²SCAN+rVV10, with Bader's analysis of the density", "program": "our DFT code", "known_error": "In our tests on over 100 crystals, our DFT code's and VASP's mean charges of an element differed by 0.01 e in the median, and by about 0.3 e at most, in perchlorates, where our DFT code's match a calculation with all the electrons."}, "notes": ["Sites are numbered by element in the order of the structure's list, and are given only where an element's atoms differ by 0.05 e or more.", "A Bader charge is not an oxidation state: in a salt it's usually smaller, and in an alloy it also counts how the atoms share the space.", "Our own script averages the atoms' charges, and gives any maximum of the density on a bond between two like atoms of a non-metal or metalloid to those atoms."], "caution": "The crystal's structure or ground state is in some doubt; see the notes after the results.", "structure": {"cell": {"a": 7.684, "b": 8.734, "c": 12.371, "alpha": 75.74, "beta": 77.55, "gamma": 73.1}, "sites": [["C", "2i", 0.0034, 0.0568, 0.2488], ["C", "2i", 0.0101, 0.6855, 0.4129], ["C", "2i", 0.0119, 0.4354, 0.7544], ["C", "2i", 0.0599, 0.8622, 0.6597], ["C", "2i", 0.0651, 0.7381, 0.491], ["C", "2i", 0.189, 0.3692, 0.7123], ["C", "2i", 0.2396, 0.6863, 0.0071], ["C", "2i", 0.242, 0.7987, 0.623], ["C", "2i", 0.2629, 0.508, 0.0625], ["C", "2i", 0.3342, 0.0917, 0.9138], ["C", "2i", 0.3825, 0.8028, 0.678], ["C", "2i", 0.4706, 0.1599, 0.8203], ["H", "2i", 0.1423, 0.7232, 0.9475], ["H", "2i", 0.189, 0.7653, 0.0689], ["H", "2i", 0.2071, 0.1014, 0.8838], ["H", "2i", 0.307, 0.4303, -0.0005], ["H", "2i", 0.2987, 0.1546, 0.9847], ["H", "2i", 0.3628, 0.4648, 0.1211], ["H", "2i", 0.3714, 0.7065, 0.9604], ["H", "2i", 0.3936, 0.9627, 0.9447], ["H", "2i", 0.4043, 0.8425, 0.1501], ["H", "2i", 0.5122, 0.0922, 0.7517], ["N", "2i", 0.0578, 0.9884, 0.1743], ["N", "2i", 0.4955, 0.8046, 0.726], ["S", "2i", 0.0478, 0.4587, 0.1358], ["S", "2i", 0.1005, 0.1582, 0.4112], ["S", "2i", 0.16, 0.5754, 0.3146], ["S", "2i", 0.2238, 0.2803, 0.5939], ["S", "2i", 0.297, 0.7069, 0.5058], ["S", "2i", 0.3821, 0.376, 0.7609]], "relaxed_in": "r²SCAN+rVV10", "starting_structure": "a measured one from the Crystallography Open Database"}, "values": {"mean_charges_e": {"C": 0.05, "H": 0.04, "N": -1.21, "S": 0.24}, "charges_of_unlike_sites_e": {"C1": 0.97, "C2": -0.28, "C3": -0.31, "C4": -0.03, "C5": -0.28, "C6": -0.27, "C7": -0.02, "C8": -0.02, "C9": -0.09, "C10": 0.0, "C11": 0.96, "C12": -0.09, "H1": 0.03, "H2": 0.05, "H3": 0.04, "H4": 0.06, "H5": 0.01, "H6": 0.05, "H7": 0.02, "H8": 0.02, "H9": 0.07, "H10": 0.05, "S1": 0.17, "S2": 0.35, "S3": 0.28, "S4": 0.22, "S5": 0.32, "S6": 0.12}, "mean_basin_volumes_Å3": {"C": 9.8, "H": 6.7, "N": 22.5, "S": 24.3}}, "ground_state": {"method": "r²SCAN+rVV10", "program": "our DFT code", "energy_above_hull_meV_per_atom": 314, "magnetic_order": "none"}, "notes_on_the_results": {"notes": ["The remaining notes are on the crystal's structure and ground state.", "Its volume ends 7% smaller than in the measured structure from which it began. The calculation leaves out thermal and zero-point expansion.", "In our tests on crystals of molecules, so narrow a gap in r²SCAN+rVV10 was typically 25 to 40% narrower than HSE06's, which may itself be too narrow."]}, "run_times": {"this_property": ["Our DFT code, r²SCAN+rVV10 single point with Bader charges (60 atoms, 60 k-points): 58 s on 16 vCPUs (Intel Xeon)."]}}